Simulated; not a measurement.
{"formula": "BaLa2In2Se7", "space_group": "Pbam", "property": "the gap in a hybrid that is tuned to an exact condition in this crystal", "method": {"name": "an optimally tuned hybrid, starting from the crystal as relaxed in r²SCAN+rVV10", "program": "Our DFT code; Quantum ESPRESSO 7.5 and the patched development version 8.0dev_s227 for the tuning; Wannier90 4.0.3", "run_in": "an optimally tuned hybrid with spin–orbit coupling", "in_general": "It is a PBE-based variant of Wing et al.'s hybrid (arXiv:2012.03278). Exact exchange has a share 1/ε∞ at long range. At short range it is tuned until removing an electron from a valence Wannier function costs its level's depth. Elements beyond Ni bring spin–orbit coupling. On 16 simple solids' measured cells, ours missed measured gaps by 0.13 eV on average, 0.4 at worst, allowing for omitted zero-point motion. Quantum ESPRESSO gives the energies, Wannier90 the function, pydefect the images' term and our DFT code the bands. Our own scripts find the share and the function's level and spread, and take spin–orbit coupling and off-mesh edges from a simpler hybrid.", "caveats": ["With r²SCAN's permittivity in place of a hybrid's, this version's gaps lay 0.1 eV under the published method's on average in 16 solids, and 0.3 eV under at most."]}, "notes": ["The crystal as relaxed in r²SCAN+rVV10 was calculated, with no atom moved, in a hybrid based on PBE whose share of exact exchange changes smoothly with the distance between electrons, from one value to another, and is half-way at 1.3 Å. That distance, set by a range parameter of 0.2 per bohr, is held fixed. Quantum ESPRESSO and Wannier90 tuned the share, and our DFT code gave the bands.", "None of the solids behind this hybrid's stated error has an element beyond Ba, so its error here may be larger."], "values": {"band_gap_by_the_optimally_tuned_hybrid_in_eV": 1.76, "excess_of_the_least_direct_gap_over_the_band_gap_by_the_optimally_tuned_hybrid_in_eV": 0, "tuned_share_of_exact_exchange_at_short_range_in_%": 30.2, "spread_of_the_Wannier_function_that_it's_tuned_on_in_Å²": 5.77}, "structure": {"cell": {"a": 12.138, "b": 12.955, "c": 4.207}, "sites": [["Ba", "2a", 0, 0, 0], ["La", "4g", 0.1184, 0.3566, 0], ["In", "4h", 0.2132, 0.6207, 0.5], ["Se", "2d", 0, 0.5, 0.5], ["Se", "4g", 0.1409, 0.717, 0], ["Se", "4h", 0.08, 0.1939, 0.5], ["Se", "4h", 0.2109, 0.9344, 0.5]], "relaxed_in": "r²SCAN+rVV10", "starting_structure": "a calculated one from the Open Quantum Materials Database"}, "notes_on_the_results": {"notes": ["At long range the share is 13.0%, the inverse of the electronic permittivity, which by perturbation theory in r²SCAN is 7.70, the mean of the principal values 7.69, 7.70 and 7.73.", "The share at short range was tuned on a Wannier function of the topmost isolated valence bands (19 per formula unit). Of the functions nearest to Se, which make up 95% of the levels near the valence top, it had the highest mean level in a first trial. Its centre is at Se, and its spread is 5.77 Å².", "In exact theory, taking an electron out of the highest filled level costs just that level's depth. A solid's bands are too spread out to show whether a hybrid obeys this, so it is asked of the function. In a cell of 72 atoms, with 0.21 eV added for the hole's periodic images, taking the electron out cost 0.06 eV more than the depth at a share of 25%, and 0.01 eV less than the depth at a share of 31%. A straight line through those gives the tuned share, 30.2%. An error of a tenth in the images' term would move that by 1.7 points.", "Band gap in the tuned hybrid, with spin–orbit coupling: 1.76 eV, direct, at Γ. Without the coupling the band gap is 1.83 eV. The change that the coupling makes was found on a coarser k-mesh."]}, "run_times": {"this_calculation": ["Our DFT code, r²SCAN DFPT permittivity and Born charges with their ground state (24 atoms, 40 k-points, 176-point k-mesh for the density and further k-points of its own for the field's response): 6.2 min on 16 vCPUs (AMD EPYC).", "pydefect, image-charge correction: 2 s on 4 vCPUs (AMD EPYC).", "Our DFT code, PBE-based global hybrid single point with band energies (24 atoms, 24 k-points, bands at 3 k-points): 12 min on 32 vCPUs (Intel Xeon).", "Our DFT code, PBE-based global hybrid single point with band energies (24 atoms, 6 k-points, bands at 5 k-points): 7.0 min on 16 vCPUs (Intel Xeon).", "Our DFT code, range-separated hybrid single point (24 atoms, 24 k-points): 4.1 min on 32 vCPUs (AMD EPYC).", "Our DFT code, range-separated hybrid single point (24 atoms, 6 k-points): 2.5 min on 16 vCPUs (Intel Xeon).", "Our DFT code, r²SCAN+SOC single point with band energies (24 atoms, 12 k-points, with a search for the band edges over many further k-points): 64 s on 16 vCPUs (AMD EPYC).", "Our DFT code, PBE-based global hybrid+SOC single point (24 atoms, 6 k-points): 7.3 min on 32 vCPUs (AMD EPYC)."]}}